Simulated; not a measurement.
{"formula": "Pd(AsF6)2", "space_group": "P-1", "property": "lattice thermal conductivity", "of": {"temperature_K": 600}, "method": {"name": "the phonons' Boltzmann equation with three-phonon, four-phonon and isotope scattering but none by spins, and wave-like tunnelling between branches, on forces from r²SCAN+rVV10", "program": "The DFT code, phono3py 4.13 and FourPhonon 1.3, with our own scripts for the force constants", "known_error": "In our tests near 300 K, some in PBEsol, crystals that were too anharmonic for this method or had imaginary modes came out at 0.3 to 4 times the measured value."}, "notes": ["The crystal is taken as perfectly ordered, and any mixing of its elements on one kind of site, as in a solid solution, would usually lower the conductivity, and greatly if their masses differ widely.", "The forces are those of the antiferromagnetic state that was calculated, at 0 K. Heat that the spins carry is left out, and so is their scattering of phonons. That scattering would lower the lattice's part, above all where the spins are disordered. In our test at 300 K, MnF₂, MnO and MnTe, and NiO and Fe₂O₃ with a U, came out at 0.7 to 1.4 times their measured conductivities, but Cr₂O₃ at 3.4 times.", "An element's sites are numbered in the order in which the structure lists them.", "Wavevectors q are in the reciprocal axes of the conventional cell.", "The remaining notes are on the crystal's structure and ground state.", "Without a U, the gap in r²SCAN+rVV10 of a compound with moments on an open d shell can be several times too narrow.", "r²SCAN+rVV10 can choose the wrong magnetic order, or give one to a crystal that really has none."], "caution": "Some of these results are doubtful; see the notes after them.", "values": {"conductivity_W_per_m_K": null}, "structure": {"cell": {"a": 4.863, "b": 5.332, "c": 8.384, "alpha": 105.23, "beta": 90.36, "gamma": 117.65}, "sites": [["Pd", "1a", 0, 0, 0], ["As", "2i", 0.2461, 0.487, 0.7352], ["F", "2i", -0.0205, 0.2812, 0.8583], ["F", "2i", 0.0201, 0.732, 0.4386], ["F", "2i", 0.0623, 0.716, 0.7803], ["F", "2i", 0.4203, 0.2711, 0.721], ["F", "2i", 0.4872, 0.2767, 0.357], ["F", "2i", 0.5082, 0.2775, 0.0643]], "relaxed_in": "r²SCAN+rVV10", "starting_structure": "a calculated one from the Materials Cloud three-dimensional crystals database, as copied in the data set Massive Atomic Diversity"}, "ground_state": {"method": "r²SCAN+rVV10", "program": "dft", "energy_above_hull_meV_per_atom": 0, "magnetic_order": "antiferromagnetic"}, "notes_on_the_results": {"notes": ["The conductivity isn't settled, since at 600 K the calculated widths of its phonons are on average 8.9% of their frequencies, and we trust this perturbation theory only up to 8%. Without four-phonon scattering, whose calculated rates are unsure once they are so high, the mean width would be 3.8%. The fitted force constants give no imaginary phonon.", "Much of the heat would pass by tunnelling between modes, which this method overestimates in a crystal of weakly bound layers, chains or molecules. The solution itself came to 0.84 W/(m K), as a mean over directions. That and the figures below may be far off, and count as no values. In our tests, crystals that were too anharmonic mostly came out at 0.4 to 0.9 times their measured conductivities, but CuI at 4 times. The force constants were fitted to the forces in 70 randomly displaced supercells, with Born charges found by perturbation theory with PBEsol+U, on the crystal as relaxed in that, with a U of 3.5 eV on Pd.", "By direction, the solution came to 0.88 W/(m K) along a, 0.99 along b and 0.65 along c, and its principal values are 0.62, 0.88 and 1.01. The lowest lies 1° from the normal to a and b. The lowest isn't settled, since much of it is tunnelling between modes, which this method overestimates across weakly bound layers or chains.", "The heat capacity is 3.14 MJ/(m³ K). In displacements as large as classical thermal motion's, the cubic forces are 22% of the harmonic ones. The strongest bonds set that figure, which says little of a loosely held atom. Over all the modes, most of which carry little heat, the phonons' widths are on average 8.9% of their frequencies, and would be 3.8% without four-phonon scattering. Four-phonon collisions make 36% of the scattering of those that carry the heat.", "Half of the heat is carried by phonons below 39 cm⁻¹, and nine tenths below 253, in a spectrum that reaches 779 and whose widest gap runs from 631 to 720. Half is carried by free paths of over 4.0 nm, in modes that hold 0.87% of the heat capacity. Half is carried by phonons that are faster than 1.8 km/s, and half by those that live longer than 2.0 ps. These medians follow whichever modes still carry the heat, so more scattering can raise them.", "By frequency, in steps of 50 cm⁻¹ from zero, the shares of the heat are 64, 19, 3, 4, 1, 1, 0, 3, 1 and 0%, with 5% above 500. By branch, counted from the lowest at each wavevector, the first 6 carry 27, 27, 23, 2, 1 and 1%, and the other 39 together 18%.", "These are the 8 modes with the largest shares of the heat on this mesh of 495 wavevectors, each with its number of equivalent wavevectors, its frequency, speed and lifetime, and their joint share: branch 3 at q = (1/11, −1/11, 0), ×2, 22 cm⁻¹, 3.2 km/s, 8.0 ps, 2.7%; branch 3 at q = (0, 1/9, 0), ×2, 30 cm⁻¹, 3.5 km/s, 5.0 ps, 2.2%; branch 1 at q = (1/11, −1/11, 0), ×2, 15 cm⁻¹, 2.7 km/s, 9.1 ps, 2.1%; branch 2 at q = (0, 1/9, 0), ×2, 17 cm⁻¹, 2.2 km/s, 11 ps, 1.9%; branch 3 at q = (1/11, 2/99, 0), ×2, 27 cm⁻¹, 3.3 km/s, 4.7 ps, 1.9%; branch 1 at q = (0, 1/9, 0), ×2, 16 cm⁻¹, 2.1 km/s, 11 ps, 1.7%; branch 2 at q = (1/11, 2/99, 0), ×2, 16 cm⁻¹, 2.1 km/s, 9.8 ps, 1.6%; branch 3 at q = (0, 0, 1/5), ×2, 25 cm⁻¹, 2.8 km/s, 4.7 ps, 1.5%. The modes nearest Γ also stand for the longer waves that the mesh misses, so their shares, and those of the lowest frequencies, depend on the mesh. The four-phonon rates are sampled at random, so the lifetime and share of a mode that is scattered mostly that way can be far off.", "It would be 47% higher without four-phonon scattering, the same with one isotope of each element, and the same by relaxation times, which treat every collision as resisting the flow. Tunnelling between modes gives 48% of it, or 0.40 W/(m K), which is left out of the shares of the heat above. Our own correction for the longest sound waves, which phono3py's mesh samples poorly, gives 7% of the conductivity. In grains of 100 nm, whose walls scatter every phonon, it is 0.80 W/(m K), or 95% as much. Of the heat in those grains, tunnelling aside, half is carried below 42 cm⁻¹ and nine tenths below 280, and the lowest three branches carry 76%. Tunnelling isn't calculated again for the mean values without four-phonon scattering, with one isotope of each element and in grains, but is held at 0.40 W/(m K).", "By the fitted force constants, the lowest optical mode at Γ is 73 cm⁻¹, with 66% of its kinetic energy on F (18% on F2 and 16% on F5) and 34% on As; and the lowest mode of the waves that double the cell, at q = (0, 0, 1/2), is 24 cm⁻¹, with 44% of its kinetic energy on F, 29% on As and 27% on Pd. Under 40 cm⁻¹ the fit can be off by tens of cm⁻¹, and can hide a weak instability.", "At 600 K its phonons are strongly damped. Heat then also shifts their frequencies, which is left out, and can change the value by a third or more.", "A separate calculation of its harmonic spectrum, by frozen waves, found no imaginary mode at its own wavevectors."]}, "run_times": {"this_property": ["Drawing of randomly displaced supercells: 4 s on 4 vCPUs (Intel Xeon).", "r²SCAN+rVV10 single point, 74 runs (spin-polarised): from 19 s (90 atoms, 3 k-points) to 2.1 min (150 atoms, 2×2×2 k-mesh) on 16 vCPUs (AMD EPYC), summing to 60 min.", "PBEsol+U single point (30 atoms, 30 k-points, spin-polarised): 9 s on 16 vCPUs (AMD EPYC).", "PBEsol+U relaxation, 3 runs (30 atoms, spin-polarised): from 12 s (30 k-points, 2 steps) to 36 s (30 k-points, 13 steps) on 16 vCPUs (AMD EPYC), summing to 69 s.", "PBEsol+U single point with band energies, 2 runs (30 atoms, 96 k-points, spin-polarised): 27 s (bands at 14 k-points) and 35 s (bands at 68 k-points) on 16 vCPUs (AMD EPYC).", "PBEsol+U DFPT permittivity and Born charges with their ground state (30 atoms, 48 k-points, 64-point k-mesh for the field's response in a reduced basis, spin-polarised): 9.8 min on 16 vCPUs (AMD EPYC).", "phono3py and FourPhonon, phonon Boltzmann transport with three-phonon scattering and randomly sampled four-phonon processes, after a fit of force constants to given forces (15 atoms, 495 three-phonon q-points): 7.8 min on 16 vCPUs (Intel Xeon).", "Together these used 21 vCPU-hours."]}}